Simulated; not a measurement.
{"formula": "Ba2TeSe", "space_group": "Pmmn", "property": "relaxed structure and formation energy", "method": {"name": "r²SCAN+rVV10", "program": "dft"}, "notes": ["A learned potential took the relaxation's first steps, and DFT finished it. No distortion of lower symmetry was looked for, except any that an order of spins or orbitals brings, so the crystal may be unstable against one.", "The values with spin–orbit coupling rest on a further run, with no atom moved. All the others leave it out.", "The hull is built from a list of measured and predicted phases of these elements, in the same method. Most of those were relaxed by a learned potential and then loosely by DFT, which in a few left the potential's cell as it was.", "A label such as Ba1 counts that element's sites, in the structure's order.", "The formation energy is relative to bcc Ba, trigonal Te and trigonal Se.", "The gap in r²SCAN+rVV10 is typically 20 to 30% too narrow, by our tests.", "With spin–orbit coupling a gap in r²SCAN+rVV10 is usually too narrow, so it needn't be nearer the real one than the gap without."], "structure": {"origin_choice": 2, "cell": {"a": 4.797, "b": 6.838, "c": 9.653}, "sites": [["Ba", "2a", 0.25, 0.25, 0.1131], ["Ba", "2a", 0.25, 0.25, 0.6384], ["Te", "2b", 0.25, 0.75, 0.6262], ["Se", "2b", 0.25, 0.75, 0.1215]], "relaxed_in": "r²SCAN+rVV10", "before_relaxation": {"source": "a calculated one from the Open Quantum Materials Database", "space_group": "Pmmn", "origin_choice": 2, "cell": {"a": 4.853, "b": 6.9, "c": 9.724}, "sites": [["Ba", "2a", 0.25, 0.25, 0.1143], ["Ba", "2a", 0.25, 0.25, 0.6391], ["Te", "2b", 0.25, 0.75, 0.6248], ["Se", "2b", 0.25, 0.75, 0.1202]]}}, "values": {"formation_energy_eV_per_atom": -2.238, "energy_above_hull_meV_per_atom": 16, "cohesive_energy_eV_per_atom": 4.65, "band_gap_eV": 1.97, "gap_is_direct": false, "least_direct_gap_eV": 1.98, "density_g_per_cm3": 5.05, "volume_Å3_per_atom": 39.58, "magnetic_order": "none", "formation_energy_with_spin_orbit_eV_per_atom": -2.235, "band_gap_with_spin_orbit_eV": 1.75, "least_direct_gap_with_spin_orbit_eV": 1.77, "dimensions_of_bonding": 3, "is_polar": false, "nearest_neighbours_Å": {"Ba–Se": 3.3, "Ba–Te": 3.42}, "neighbours": {"Ba1": "4 Se (2 at 3.30 and 2 at 3.42 Å) and 2 Te at 3.48 Å [BaSe₄Te₂ octahedron, angles 87 to 93°]", "Ba2": "2 Se at 3.34 Å and 4 Te (2 at 3.42 and 2 at 3.50 Å) [BaSe₂Te₄ octahedron]", "Te": "6 Ba (2 at 3.42, 2 at 3.48 and 2 at 3.50 Å)", "Se": "6 Ba (2 at 3.30, 2 at 3.34 and 2 at 3.42 Å)"}, "lowest_mixture_of_other_formulas": [{"formula": "BaSe", "space_group": "Fm-3m", "share_of_atoms": 0.5, "formation_energy_eV_per_atom": -2.395, "structure_is_from": "the Materials Project"}, {"formula": "BaTe", "space_group": "Fm-3m", "share_of_atoms": 0.5, "formation_energy_eV_per_atom": -2.114, "structure_is_from": "the Materials Project"}], "energy_above_that_mixture_meV_per_atom": 16}, "notes_on_the_results": {"notes": ["Through its 2 Te and 4 Se, Ba1 shares edges with 12 Ba, and corners with 6 Ba (Ba–Se/Te–Ba 177 to 180°). Through its 4 Te and 2 Se, Ba2 shares edges with 12 Ba, and corners with 6 Ba (Ba–Se/Te–Ba 176 to 180°).", "Another structure of this formula, one from Alexandria in space group R-3m, lies 4 meV per atom below the crystal, which counts as a tie, and has nearly the same volume.", "No moments survive from a start with parallel spins.", "The band gap is indirect, from Γ to the zone-boundary point k = (0.5, 0, 0). The least direct gap lies at Γ. Here k is in the reciprocal axes of the conventional cell."], "on_the_method": {"known_error": "On compounds with a large volume per atom in our tests, it missed measured formation enthalpies by 0.06 eV per atom and volumes by 1.7% on average. Its competing phases and elements may have used any of our builds. Put on one zero, their energies agreed within 0.13 meV per atom in nine of ten, but about one magnetic run in fifty ended in another state."}}, "run_times": {"relaxation_and_ground_state": ["The learned potential PET-MAD, first guess at the structure, which DFT may not use (8 atoms): 11 s on 4 vCPUs (AMD EPYC).", "r²SCAN+rVV10 single point, 2 runs (8 atoms): 13 s (16 k-points) and 16 s (36 k-points, spin-polarised) on 4 vCPUs (Intel Xeon).", "r²SCAN+rVV10 relaxation (8 atoms, 36 k-points, 5 steps): 26 s on 4 vCPUs (Intel Xeon).", "r²SCAN+rVV10 relaxation (8 atoms, 120 k-points, 3 steps): 14 s on 16 vCPUs (Intel Xeon).", "r²SCAN+rVV10 single point with band energies (8 atoms, 36 k-points, bands at 72 k-points): 15 s on 16 vCPUs (Intel Xeon).", "r²SCAN+rVV10 single point with band energies (8 atoms, 36 k-points, bands at 18 k-points): 20 s on 4 vCPUs (Intel Xeon).", "r²SCAN+rVV10+SOC single point with band energies, 2 runs (8 atoms, 16 k-points): 5 s (bands at 13 k-points) and 9 s (with a search for the band edges over many further k-points) on 16 vCPUs (AMD EPYC).", "Together these used 17 vCPU-minutes."]}}